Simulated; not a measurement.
{"formula": "W", "space_group": "Im-3m", "property": "relaxed structure and ground state", "method": {"name": "PBE+D3", "program": "dft", "in_general": "The crystal is relaxed with density functional theory in a plane-wave PAW code, using PBE+D3, with spin. That is PBE, a GGA functional, with the D3(BJ) correction for dispersion forces. DFT starts from a learned potential's guess (PET-MAD or PET-OMat) where that lies near the starting structure, and from the starting structure too where the guess goes far. A few collinear magnetic orders are tried wherever a moment survives, and the relaxation keeps the starting symmetry unless such an order lowers it. All this is at 0 K, for perfectly ordered crystals, without zero-point energy, spin–orbit coupling or a Hubbard U."}, "values": {"volume_Å3_per_atom": 15.77, "density_g_per_cm3": 19.36, "formation_energy_eV_per_atom": 0.0, "band_gap_eV": 0.0, "magnetic_order": "none"}, "structure": {"cell": {"a": 3.159}, "sites": [["W", "2a", 0, 0, 0]], "relaxed_in": "PBE+D3", "starting_structure": "a measured one from the Crystallography Open Database", "before_relaxation": {"space_group": "Im-3m", "cell": {"a": 3.165}, "sites": [["W", "2a", 0, 0, 0]]}}, "measured": ["Measured at 298 K: a = 3.165 Å (Dubrovinsky and Saxena, Physics and Chemistry of Minerals, 1997; COD 9006486). The relaxed volume is 0.6% smaller."], "notes_on_the_results": {"notes": ["Relaxed W: space group Im-3m, 1 atom in the primitive cell, 15.77 Å³ per atom, 19.36 g/cm³", "Neighbours: W has 14 W (8 at 2.74 and 6 at 3.16 Å).", "Formation energy: 0.000 eV per atom, from bcc W (space group Im-3m).", "Magnetism: no moments. No lower state came from starting with parallel spins.", "Band gap (PBE+D3): none, so it is a metal. The density of states at the Fermi level, averaged over about 0.1 eV, is 0.43 per eV per atom."]}, "run_times": {"this_calculation": ["PBE+D3 single point, 3 runs (1 atom): from 1 s (9×9×9 k-mesh, spin-polarised) to 2 s (15×15×15 k-mesh, spin-polarised, light settings) on 4 vCPUs, summing to 4 s.", "PBE+D3 relaxation, 2 runs (1 atom): 2 s (18×18×18 k-mesh, 5 steps) and 6 s (24×24×24 k-mesh, 4 steps) on 4 vCPUs.", "PBE+D3 single point with band energies (1 atom, 14×14×14 k-mesh, bands at 413 k-points): 1 s on 4 vCPUs (AMD EPYC).", "s-dftd3, D3 dispersion energies at several volumes (1 atom): 1 s on 4 vCPUs (AMD EPYC).", "Together these used 56 vCPU-seconds."]}}